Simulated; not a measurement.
{"step": "cyclo[CCHCH(O)CHCHCH]* → cyclo[CCCH(O)CHCHCH]* + H*", "face": "Mo(321)", "about": "Part of a network of reactions for the thermal atomic layer deposition of Mo on itself. The slab was cut from the crystal at rev-vdW-DF2's lattice (a = 3.149 Å), and is 8.2 Å thick, with its lowest 45% of atoms held. It has narrow (110) terraces, between close-packed steps. In rev-vdW-DF2's tests of this slab with Cl, CO and an adatom, a finer k-mesh than the energies' moved an energy of adsorption by up to 0.02 eV (0.9%), a wider cell (where the site was the same) by 0.010 eV (0.5%), and more held layers by 0.007 eV (0.4%), where the percentages are of those energies' mean size.", "method": "Plane-wave PAW DFT in our DFT code. rev-vdW-DF2 made the structures and vibrations, from starts that learned potentials proposed, and r²SCAN+rVV10, optB88-vdW and RPBE are single points on those structures. optB88-vdW is close kin to rev-vdW-DF2, so their agreement shows little, and RPBE has no dispersion, so it binds large fragments too weakly. A star marks what is adsorbed. Each fragment is alone in its cell on a clean face, where a film that grows is crowded and rough. Energies are electronic, with no zero-point energy unless they say so. The slab is Mo66, with its lowest 30 atoms held, in a cell of 1.11 nm² by 25 Å, with a dipole correction. Its k-mesh is 2×2 shifted for structures and 3×3 for energies, which are extrapolated from a Gaussian smearing of 0.2 eV. Each energy had a search for lower electronic states. rev-vdW-DF2's also tested for a magnet, and the other methods have spin only where it found one. Wavenumbers are with the slab held still, so by the reduced mass the stretch of a bond to one of its atoms is too low, by up to about half where that atom is much the lighter. Reactants and products are each at their lowest found, and apart, from runs that aren't among those timed here. Atoms count as bonded within 1.22 times the sum of their covalent radii plus 0.1 Å, and hollows of different stacking aren't told apart.", "search": "The learned potential PET-MAD began 18 scans and 40 guesses with the bonds half made, and refined the lowest, which it also tried at 24 other places. Another learned potential climbed from 32 copies of the lowest tops. DFT tried 2 of the lowest paths, and a lower one may exist. Moves between sites and conformers are taken to be faster than the step. One calculator jumped between all these structures, which is the likely cause of any warning on its trajectory's energy.", "known_errors": ["Against 15 barriers of small molecules on Ru, Rh, Ir and NiAl, derived from measurements (three are those of functionals that match molecular beams, one of them RPBE), the mean absolute error was 0.41 eV (46% of the mean size) in rev-vdW-DF2, 0.50 (55%) in r²SCAN+rVV10, 0.35 (39%) in optB88-vdW and 0.16 (18%) in RPBE. On average rev-vdW-DF2 put the 7 from the gas 0.56 eV (77%) too low, the 5 splittings on the surface 0.29 eV (31%) too low and the 3 recombinations 0.28 eV (22%) too high. In rev-vdW-DF2, 29 differences between them of over 0.2 eV (0.87 on average) were 58% off, and 86% had the right sign. So rev-vdW-DF2 missed our pass mark (0.2 eV and 25%, with differences under 50% off and 85% right in sign). RPBE met it. Trends between faces are barely tested. No measured case had a halogen, a precursor or a large ligand, or was on Mo or a silicide.", "A random 162 steps were searched again on PET-MAD alone, about three times as hard and from another seed. In rev-vdW-DF2 its top was over 0.1 eV lower (about 14% of a typical barrier) in 24, and that much higher in 11. Only 10 of the lower ones were converged saddles that lead to the products, and those were at most 0.5 eV lower.", "As a test of the program alone, VASP made r²SCAN+rVV10 single points on the same structures for 1099 steps of smaller fragments without spin. Its barriers differed from our DFT code's by a mean 0.004 eV (0.6% of their mean size), and by at most 0.03."], "outcome": "The top is a saddle that was converged on DFT's forces, with a negative curvature along its mode. DFT relaxations from its two sides gave the structures before and after it. Those could stop at 0.05 eV/Å, so either may be a shelf and no true minimum.", "top_above_the_reactants_eV": {"rev-vdW-DF2": 0.21, "r²SCAN+rVV10": 0.22, "optB88-vdW": 0.28, "RPBE": 0.29, "range": "0.08 eV, 32% of their mean size (0.07 eV without RPBE)"}, "reaction_energy_eV": {"rev-vdW-DF2": -0.9, "r²SCAN+rVV10": -0.99, "optB88-vdW": -0.87, "RPBE": -0.88, "range": "0.12 eV, 13% of their mean size (0.12 eV without RPBE)", "signs": "agree"}, "rates": {"about": "By transition-state theory, at kT/h over the highest in free energy of the top and the two sides, with no tunnelling, diffusion or count of equivalent paths. Where two fragments meet, a constant is per site, and is to be multiplied by both coverages. The adsorbate's atoms vibrate harmonically on a rigid slab, with imaginary modes and those under 50 cm⁻¹ raised to that, which understates the entropy of what is loosely bound.", "°C": [200, 300, 400], "forward": {"rev-vdW-DF2_zero_point_change_to_the_top_eV": -0.15, "rev-vdW-DF2_prefactor_over_the_top_at_300_°C_per_s": "1.4e+13", "log10_rate_constant_per_s": {"rev-vdW-DF2": [12.5, 12.7, 12.8], "r²SCAN+rVV10": [12.3, 12.5, 12.7], "optB88-vdW": [11.7, 12.1, 12.3], "RPBE": [11.6, 11.9, 12.2], "range": [0.9, 0.8, 0.6], "range_without_RPBE": [0.8, 0.6, 0.5]}}, "backward": {"rev-vdW-DF2_zero_point_change_to_the_top_eV": -0.04, "rev-vdW-DF2_prefactor_over_the_top_at_300_°C_per_s": "9.7e+12", "log10_rate_constant_per_s": {"rev-vdW-DF2": [1.5, 3.6, 5.0], "r²SCAN+rVV10": [0.4, 2.7, 4.2], "optB88-vdW": [1.1, 3.3, 4.7], "RPBE": [0.9, 3.0, 4.6], "range": [1.1, 0.9, 0.8], "range_without_RPBE": [1.1, 0.9, 0.8]}}}, "in_rev-vdW-DF2": {"apart": {"cyclo[CCHCH(O)CHCHCH]*": "O to 2 Mo; C to 1 Mo (×3); C to 2 Mo (×2); H to 1 Mo; C to 3 Mo", "H*": "H to 2 Mo", "cyclo[CCCH(O)CHCHCH]*": "O to 2 Mo; C to 1 Mo (×2); C to 4 Mo; C to 3 Mo; C to 2 Mo"}, "along_the_path": {"before": {"eV_against_the_top_on_the_structures_mesh": -0.07, "parting_C4–H5_Å": 1.19, "bonded": "O to 2 Mo; C to 1 Mo (×3); C to 3 Mo (×2); H to 1 Mo; C to 2 Mo"}, "top": {"eV_against_the_top_on_the_structures_mesh": 0.0, "parting_C4–H5_Å": 1.44, "bonded": "O to 2 Mo; C to 1 Mo (×2); C to 4 Mo; H to 1 Mo; C to 3 Mo; C to 2 Mo"}, "after": {"eV_against_the_top_on_the_structures_mesh": -0.91, "parting_C4–H5_Å": 3.06, "bonded": "O to 2 Mo; C to 1 Mo (×2); C to 4 Mo; H to 3 Mo; C to 3 Mo; C to 2 Mo"}}, "at_the_top": {"bonds_to_the_slab_Å": {"O1–Mo(s)": [2.08, 2.16], "C2–Mo(s)": [2.42], "C4–Mo(s)": [2.25, 2.31, 2.6, 2.61], "H5–Mo(s)": [1.85], "C6–Mo(s)": [2.24, 2.26, 2.29], "C9–Mo(s)": [2.3], "C11–Mo(s)": [2.3, 2.5]}, "own_bonds_Å": {"O1–C2": 1.45, "C2–C4": 1.56, "C4–C6": 1.49, "C6–C7": 1.44, "C7–C9": 1.41, "C2–C11": 1.56, "C9–C11": 1.46}, "bader_charge_e": -2.22, "bader_charges_e": {"O1": -1.08, "C2": 0.45, "C4": -0.47, "C6": -0.6, "C7": -0.07, "C9": -0.2, "C11": -0.3}, "work_function_eV": {"clean": 4.45, "with_it": 4.07}, "d_band_centre_of_the_bonded_atoms_when_clean_eV": -0.19, "largest_move_of_a_slab_atom_Å": 0.22, "wavenumbers_cm-1": "863i 163 184 201 203 286 314 362 376 454 491 520 531 561 662 667 780 819 838 878 891 945 977 1005 1092 1122 1198 1206 1260 1352 1393 1557 2860 3020 3032 3054", "structure_Å": "O1 0.00 0.00 1.51; C2 -0.18 1.42 1.75; H3 0.42 1.71 2.64; C4 0.19 2.27 0.50; H5 1.62 2.19 0.56; C6 -0.35 3.66 0.53; C7 -1.43 3.98 1.44; H8 -1.71 5.02 1.61; C9 -2.16 2.98 2.09; H10 -2.90 3.26 2.85; C11 -1.71 1.59 1.99; H12 -2.07 0.92 2.78; Mo(s) -1.54 0.37 0.04; Mo(s) 0.66 -1.34 0.07; Mo(s) -1.41 3.10 -1.38; Mo(s) 0.60 1.23 -1.52; Mo(s) 1.60 3.66 -0.57; Mo(s) -0.37 5.58 -0.71; Mo(s) -3.30 2.34 0.20"}}, "run_times": ["a search for a fragment's poses with the learned potential PET-MAD (78 atoms): 593 s on 16 vCPUs (AMD EPYC).", "a search for a step's saddles with the learned potential PET-MAD (78 atoms): 316 s on 16 vCPUs (Intel Xeon).", "rev-vdW-DF2 search for a saddle and its ends in our DFT code, with the learned potential PET-MAD choosing the steps (78 atoms): 599 s on 16 vCPUs (AMD EPYC).", "rev-vdW-DF2 relaxation of a slab in our DFT code (66 atoms): 29 s on 16 vCPUs (AMD EPYC).", "rev-vdW-DF2 single point on a slab in our DFT code, with a search for lower electronic states, 3 runs (66 to 78 atoms): 16 to 543 s each on 16 vCPUs (AMD EPYC).", "r²SCAN+rVV10 single point on a slab in our DFT code, with a search for lower electronic states, 2 runs (66 to 78 atoms): 117 to 172 s each on 16 vCPUs (AMD EPYC).", "optB88-vdW single point on a slab in our DFT code, with a search for lower electronic states, 2 runs (66 to 78 atoms): 36 to 85 s each on 16 vCPUs (AMD EPYC).", "RPBE single point on a slab in our DFT code, with a search for lower electronic states, 2 runs (66 to 78 atoms): 34 to 70 s each on 16 vCPUs (AMD EPYC, Intel Xeon).", "searches for saddles and their ends with a learned potential, and not DFT (78 atoms): 25 s on one shared H100.", "rev-vdW-DF2 force constants of an adsorbate by finite differences in our DFT code, 2 runs (78 atoms): 520 to 798 s each on 16 vCPUs (AMD EPYC, Intel Xeon)."]}